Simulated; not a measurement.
{"formula": "MgHfO3", "space_group": "Cmcm", "property": "orbital make-up of the electronic states", "method": {"name": "r²SCAN, with Löwdin's projections of the states", "program": "our DFT code", "known_error": "In our tests on 61 crystals, our DFT code and VASP agreed within 0.05 eV on a centre and 1 point on a share nine times in ten, but another choice of orbitals often changes a share by 10 to 60% of itself, and typically moves a centre by 0.1 eV, or by 0.3 for an early metal's d and 0.7 for a metal's p."}, "notes": ["Our DFT code projects the states on free atoms' orbitals, made orthogonal by Löwdin's method, and our own script averages over energy, so counts and shares are approximate.", "A shell's centre is the mean energy of the middle 80% of its filled states, over all its element's atoms, and its marks are the means around their 10% and 90% points. Its count includes its share of the bonds, so a formally empty shell has one too.", "What a shell has below the lowest energy that is counted, as in the 2s bands of N, O and F, is left out, so its count can be short.", "Energies are from the valence-band top, and states are counted down to −12 eV. A shell may have gaps between its marks, so its centre is a mean and needn't be a level. Weight in a distant band can pull a mark far out, and the centre too.", "The shares of the highest filled and the lowest empty state are means over any states that are degenerate with them. Those within 0.3 eV can differ, since a flatter band nearby can outweigh that state.", "These states are calculated without spin–orbit coupling, which would split Hf 5d.", "The remaining notes are on the crystal's structure and ground state.", "The gap in r²SCAN is typically 20 to 30% too narrow, by our tests."], "caution": "Some of these results are doubtful; see the notes after them.", "structure": {"cell": {"a": 7.812, "b": 7.741, "c": 7.769}, "sites": [["Mg", "4c", 0, 0.0193, 0.25], ["Mg", "4c", 0, 0.4533, 0.25], ["Hf", "8d", 0.25, 0.25, 0], ["O", "8e", 0.3366, 0, 0], ["O", "8f", 0, 0.1694, 0.569], ["O", "8g", 0.1671, 0.2296, 0.25]], "relaxed_in": "r²SCAN", "starting_structure": "a guess, made by putting other elements into another crystal's structure, and relaxing or resizing it with learned potentials"}, "values": {"filled_shells": {"Hf 5d": {"electrons_per_atom": 1.8, "centre_eV": -3.62, "lower_mark_eV": -4.9, "upper_mark_eV": -1.6}, "O 2p": {"electrons_per_atom": 5.1, "centre_eV": -2.51, "lower_mark_eV": -4.5, "upper_mark_eV": -0.8}}, "shares_within_0.3_eV_of_the_valence_band_top_percent": {"O 2p": 96, "Hf 5d": 2, "the rest": 2}, "shares_within_0.3_eV_of_the_conduction_band_bottom_percent": {"Hf 5d": 6, "O 2p": 5, "the rest": 89}, "shares_of_the_highest_filled_state_percent": {"O 2p": 98, "the rest": 2}, "shares_of_the_lowest_empty_state_percent": {"Hf 5d": 5, "O 2p": 2, "the rest": 93}}, "ground_state": {"method": "r²SCAN", "program": "our DFT code", "energy_above_hull_meV_per_atom": 201, "magnetic_order": "none"}, "notes_on_the_results": {"notes": ["The rest of the states lies in shells that aren't named, such as most elements' outer s, or in no orbital, as between the atoms. At the conduction-band bottom it is so large that the named shells are a poor description. Most metals' empty p shells aren't projected on, so their neighbours' counts and shares take in part of that weight.", "The remaining notes are on the crystal's structure and ground state.", "Another structure of this formula, one from Alexandria in space group R3c, lies 169 meV per atom below the crystal."]}, "run_times": {"this_property": ["Our DFT code, r²SCAN single point with density of states (20 atoms, 100 k-points, 700-point k-mesh for the density of states): 26 s on 16 vCPUs (AMD EPYC)."]}}